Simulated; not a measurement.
{"material": "amorphous SiO₂/largely crystalline HfO₂ with an oxide layer of 75% Al and 25% Te", "family": "dipole layers between amorphous silica and largely crystalline hafnia", "design": {"dopant": "Al", "codopant": "Te", "share": 25}, "added_cations_1e14_per_cm2": {"Al": 5.44, "Te": 1.81}, "method": "Learned potentials made this structure. NEP89 quenched the two films, and PET-MAD relaxed them, and then, with every mass set to 25 u, melted the middle of the stack at 5000 K, held it at 3200 K for 4.5 ps, cooled it to 1400 K in 9 ps and then to 100 K, and relaxed it. r²SCAN at 500 eV (PAW, Γ point, dipole correction) then relaxed it for up to 12 steps, towards 0.12 eV/Å. Atoms tagged 0 stayed where the potentials put them, and those tagged 2 moved as one body. The undoped stacks' and crystalline oxides' values were calculated beforehand in the DFT code, with the same PAW files. A threshold shift is the vacuum step of a blank, which is the same stack with a layer of HfO₂, less this stack's.", "check_against_measurements": "This method missed its check: for six elements, differences between mean shifts were 0.32 V off, where 0.25 was allowed and predicting no change gives 0.44. That supports a large change's direction, and not its size. The other quantities are unchecked. Measured with Al alone, in other stacks: +40 mV for each 10¹⁴/cm² (Suarez-Segovia et al., IEEE Electron Device Letters), and +0.12 V for 0.56 nm of its oxide (Zheng et al., IEEE Transactions on Electron Devices, 2022). No measured shift was compared for Te.", "limits": "There is no silicon channel, gate metal or fixed charge, and the layer was put at the interface by hand. The potentials have no explicit long-range electrostatics. PET-MAD's energies favour large dipoles more than r²SCAN's do, so it probably exaggerates differences between layers. The slab's free faces can set its gap. The melt's height is fixed by an assumed volume for each oxide, which the added thickness mostly repeats.", "note": "This is one small glass. Its step scatters from glass to glass by 0.6 to 1.2 V, depending on the layer, so only the mean of many is a prediction. A state's shares are as the DFT code divides it among the atoms, and another division would give other shares.", "zero_of_the_shifts": "The blank only adds HfO₂ to HfO₂, which should shift nothing, yet its vacuum step lies 0.26 ± 0.05 V from that of the stack with no layer, for an unknown cause. So the zero of these shifts is unsure by about that much, and those from the blank were mostly more negative than the measured ones. This layer's mean shift is negative from the blank and positive from the stack with no layer, so the calculation doesn't show which way it moves a threshold.", "threshold_shift_of_all_cells_V": {"mean": -0.056, "standard_error": 0.079, "cells": 127, "mean_from_the_stack_with_no_layer": 0.21}, "r2SCAN": {"vacuum_step_hafnia_less_silica_eV": -1.18, "slab_gap_eV": 4.305, "highest_filled_state_shares": {"O": 0.95, "Si": 0.0, "Hf": 0.04, "Al": 0.01, "Te": 0.0}, "lowest_empty_state_shares": {"O": 0.47, "Si": 0.05, "Hf": 0.05, "Al": 0.01, "Te": 0.43}, "threshold_shift_V": -0.649, "largest_force_left_eV_per_angstrom": 0.119, "dopants": {"Al": {"effective_coordination_number": 4.08, "oxygen_bond_angstrom": 1.78, "share_of_its_oxygens_on_Si": 0.5, "share_of_its_oxygens_on_Hf": 0.38}, "Te": {"effective_coordination_number": 2.91, "oxygen_bond_angstrom": 1.868, "share_of_its_oxygens_on_Si": 0.33, "share_of_its_oxygens_on_Hf": 0.17}}, "Si_O_Si_bridges": 42, "oxygens_on_one_Si": 12, "O_O_bonds": 0}, "structure_from_the_learned_potentials": {"cell_angstrom": [10.5, 10.5, 29.0], "elements": "O O Si O O Si O O O O Si Si O Si O O Si Si Si O Si O O O Si Si O O O O Si Si O O O O Si O O O O O Si O Si Si O Si O O O O Si O O O O O O O O Si O Si Si Si O O Si O O O O O Hf O O O O O O Hf Hf Hf Hf O Hf Hf O O O O O O O Hf O Hf O O O O O O Hf O Hf Hf O O Hf O Hf O O O O O Hf Hf Hf O O Hf O O O Hf O O O Hf Hf O O Hf O O O O Hf Hf O O O Al O O Te O O O O O Al Al O O Al O Al Al O Te O", "tags": "100111001101111001110010100101000110100000010100001100010110011111110101211221212111122111112222212112211222112221221111111122221112212212112222111111111111111111111", "positions_angstrom": [[10.311, 5.736, 11.002], [4.109, 6.675, 7.449], [1.584, 4.051, 7.972], [9.776, 0.896, 10.396], [7.66, 5.858, 10.605], [1.065, 4.678, 10.99], [2.352, 7.379, 5.696], [8.678, 5.124, 7.589], [4.646, 1.349, 10.348], [8.744, 3.501, 9.658], [1.629, 8.667, 6.416], [8.86, 5.813, 11.669], [1.792, 9.289, 18.981], [2.031, 8.639, 9.615], [8.719, 9.721, 12.309], [1.655, 8.47, 8.043], [7.398, 9.168, 8.505], [2.412, 7.047, 12.194], [8.445, 0.185, 11.026], [1.95, 2.725, 13.939], [3.836, 0.393, 6.274], [2.869, 3.189, 7.504], [5.06, 2.106, 13.007], [0.127, 3.354, 7.808], [5.378, 7.2, 12.46], [7.943, 5.652, 6.225], [7.91, 9.407, 5.405], [0.794, 9.412, 10.281], [6.96, 10.434, 7.585], [2.155, 7.352, 10.617], [5.672, 6.67, 7.869], [6.789, 10.482, 5.964], [5.194, 10.15, 5.724], [1.995, 1.172, 9.716], [1.498, 7.485, 13.487], [5.534, 3.272, 6.63], [0.832, 0.48, 10.674], [0.074, 8.82, 5.928], [6.182, 8.06, 8.565], [6.534, 6.389, 6.538], [7.602, 4.289, 5.353], [2.514, 9.981, 6.022], [3.943, 3.288, 6.275], [3.406, 9.505, 9.775], [9.007, 8.393, 6.131], [7.927, 8.449, 12.922], [3.984, 0.674, 7.88], [2.973, 6.073, 6.443], [8.116, 2.613, 7.256], [3.692, 1.853, 5.52], [0.615, 3.346, 11.696], [1.7, 4.49, 9.544], [9.042, 3.619, 8.104], [3.614, 4.779, 5.621], [7.008, 1.477, 5.32], [5.159, 6.145, 11.227], [8.846, 6.849, 5.578], [2.134, 5.377, 12.142], [8.492, 4.285, 12.338], [8.65, 8.45, 7.73], [5.913, 5.393, 8.837], [3.519, 0.606, 9.429], [7.52, 1.435, 11.432], [8.576, 3.58, 13.889], [4.832, 2.5, 11.488], [6.173, 5.256, 10.394], [8.758, 7.056, 12.662], [6.141, 3.637, 10.891], [7.038, 2.917, 6.09], [7.763, 9.692, 9.951], [1.665, 5.462, 7.194], [3.557, 3.446, 11.473], [0.57, 6.001, 23.674], [9.049, 4.004, 17.768], [2.768, 4.356, 19.546], [8.21, 7.742, 21.665], [5.489, 0.747, 21.86], [4.428, 0.415, 18.085], [8.254, 2.491, 23.619], [1.748, 1.122, 17.963], [0.564, 2.501, 23.679], [2.17, 1.919, 15.834], [2.929, 7.712, 19.534], [7.504, 4.106, 16.379], [5.349, 5.867, 18.249], [0.562, 9.504, 23.68], [6.962, 4.242, 23.246], [8.557, 7.893, 19.333], [7.031, 9.348, 19.21], [9.492, 8.47, 17.698], [6.619, 2.333, 16.469], [4.022, 4.225, 17.957], [8.21, 4.24, 21.661], [8.254, 9.487, 23.625], [5.489, 4.247, 21.856], [1.712, 7.752, 23.251], [0.239, 0.749, 21.863], [2.986, 0.596, 19.495], [2.96, 7.758, 21.664], [3.992, 2.418, 19.877], [9.585, 0.791, 18.0], [8.21, 0.739, 21.667], [5.489, 7.75, 21.858], [9.159, 2.577, 19.97], [5.183, 2.37, 17.94], [0.237, 7.752, 21.864], [4.374, 2.498, 22.146], [6.96, 7.742, 23.25], [1.421, 8.275, 16.302], [6.388, 0.402, 14.512], [1.71, 0.752, 23.254], [8.259, 5.986, 23.62], [9.625, 2.496, 22.148], [6.603, 1.551, 19.076], [5.813, 2.495, 23.674], [3.005, 9.503, 23.624], [3.857, 4.641, 14.293], [1.296, 3.077, 19.635], [8.198, 4.479, 19.553], [0.527, 9.8, 17.37], [0.09, 2.585, 18.198], [7.129, 6.396, 18.971], [4.519, 7.768, 18.232], [8.208, 0.627, 19.554], [2.96, 4.25, 21.66], [3.01, 6.002, 23.615], [3.008, 2.505, 23.622], [9.627, 5.996, 22.148], [9.409, 6.025, 20.014], [9.475, 9.526, 20.128], [4.285, 5.912, 20.052], [9.623, 9.499, 22.151], [6.959, 0.742, 23.251], [4.194, 9.477, 20.065], [5.816, 5.996, 23.67], [4.377, 5.999, 22.142], [6.512, 4.07, 18.446], [0.239, 4.247, 21.862], [1.901, 6.098, 19.075], [6.122, 9.187, 16.7], [1.715, 4.249, 23.249], [4.373, 9.499, 22.149], [5.812, 9.495, 23.677], [2.96, 0.756, 21.667], [3.641, 6.968, 15.6], [7.882, 3.043, 11.031], [5.922, 6.461, 13.753], [5.991, 5.481, 16.287], [7.469, 10.025, 15.74], [1.116, 0.688, 12.225], [3.837, 7.672, 12.62], [8.985, 4.598, 15.056], [1.121, 3.319, 16.674], [6.472, 8.363, 12.175], [0.593, 2.148, 12.962], [2.998, 3.884, 13.06], [4.217, 2.06, 15.866], [7.861, 8.575, 14.542], [5.69, 2.031, 14.697], [9.514, 2.309, 13.686], [4.866, 5.838, 14.954], [5.411, 9.383, 18.387], [0.95, 0.378, 15.698], [1.799, 6.773, 15.324], [7.03, 3.302, 14.329]]}, "structure_after_r2SCAN": {"cell_angstrom": [10.5, 10.5, 29.0], "elements": "O O Si O O Si O O O O Si Si O Si O O Si Si Si O Si O O O Si Si O O O O Si Si O O O O Si O O O O O Si O Si Si O Si O O O O Si O O O O O O O O Si O Si Si Si O O Si O O O O O Hf O O O O O O Hf Hf Hf Hf O Hf Hf O O O O O O O Hf O Hf O O O O O O Hf O Hf Hf O O Hf O Hf O O O O O Hf Hf Hf O O Hf O O O Hf O O O Hf Hf O O Hf O O O O Hf Hf O O O Al O O Te O O O O O Al Al O O Al O Al Al O Te O", "tags": "100111001101111001110010100101000110100000010100001100010110011111110101211221212111122111112222212112211222112221221111111122221112212212112222111111111111111111111", "positions_angstrom": [[10.362, 5.717, 10.968], [4.109, 6.675, 7.449], [1.584, 4.051, 7.972], [9.814, 0.898, 10.409], [7.697, 5.835, 10.585], [1.121, 4.668, 10.995], [2.352, 7.379, 5.696], [8.678, 5.124, 7.589], [4.665, 1.344, 10.361], [8.761, 3.482, 9.652], [1.629, 8.667, 6.416], [8.911, 5.792, 11.631], [2.118, 9.462, 18.967], [2.047, 8.637, 9.614], [8.785, 9.69, 12.292], [1.655, 8.47, 8.043], [7.398, 9.168, 8.505], [2.464, 7.06, 12.205], [8.488, 0.168, 11.027], [2.073, 2.734, 13.921], [3.836, 0.393, 6.274], [2.869, 3.189, 7.504], [5.196, 2.126, 13.011], [0.127, 3.354, 7.808], [5.428, 7.196, 12.436], [7.943, 5.652, 6.225], [7.91, 9.407, 5.405], [0.814, 9.412, 10.28], [6.96, 10.434, 7.585], [2.183, 7.362, 10.63], [5.672, 6.67, 7.869], [6.789, 10.482, 5.964], [5.194, 10.15, 5.724], [2.019, 1.172, 9.721], [1.589, 7.474, 13.531], [5.534, 3.272, 6.63], [0.867, 0.476, 10.685], [0.074, 8.82, 5.928], [6.182, 8.06, 8.565], [6.534, 6.389, 6.538], [7.602, 4.289, 5.353], [2.514, 9.981, 6.022], [3.943, 3.288, 6.275], [3.421, 9.503, 9.772], [9.007, 8.393, 6.131], [7.982, 8.421, 12.898], [3.984, 0.674, 7.88], [2.973, 6.073, 6.443], [8.116, 2.613, 7.256], [3.692, 1.853, 5.52], [0.693, 3.339, 11.717], [1.744, 4.472, 9.542], [9.042, 3.619, 8.104], [3.614, 4.779, 5.621], [7.008, 1.477, 5.32], [5.199, 6.126, 11.221], [8.846, 6.849, 5.578], [2.187, 5.388, 12.138], [8.582, 4.259, 12.297], [8.65, 8.45, 7.73], [5.913, 5.393, 8.837], [3.539, 0.604, 9.436], [7.562, 1.414, 11.442], [8.709, 3.599, 13.857], [4.898, 2.495, 11.501], [6.208, 5.237, 10.385], [8.806, 7.027, 12.636], [6.194, 3.621, 10.88], [7.038, 2.917, 6.09], [7.796, 9.695, 9.942], [1.665, 5.462, 7.194], [3.641, 3.461, 11.502], [0.897, 6.183, 23.649], [9.308, 4.162, 17.728], [3.073, 4.542, 19.525], [8.537, 7.925, 21.64], [5.817, 0.929, 21.835], [4.726, 0.578, 18.075], [8.582, 2.673, 23.595], [2.027, 1.306, 17.967], [0.892, 2.684, 23.654], [2.415, 2.047, 15.837], [3.256, 7.886, 19.513], [7.74, 4.235, 16.356], [5.646, 6.04, 18.212], [0.89, 9.686, 23.655], [7.29, 4.424, 23.222], [8.852, 8.066, 19.321], [7.333, 9.522, 19.246], [9.746, 8.639, 17.666], [6.897, 2.458, 16.47], [4.305, 4.397, 17.932], [8.537, 4.422, 21.637], [8.582, 9.67, 23.601], [5.816, 4.429, 21.832], [2.039, 7.935, 23.226], [0.567, 0.931, 21.838], [3.288, 0.756, 19.472], [3.287, 7.94, 21.639], [4.278, 2.595, 19.846], [9.852, 0.968, 17.97], [8.537, 0.921, 21.642], [5.816, 7.932, 21.834], [9.466, 2.755, 19.946], [5.467, 2.533, 17.946], [0.565, 7.934, 21.839], [4.701, 2.68, 22.121], [7.288, 7.925, 23.225], [1.645, 8.434, 16.267], [6.609, 0.49, 14.514], [2.037, 0.934, 23.229], [8.586, 6.169, 23.595], [9.953, 2.678, 22.124], [6.9, 1.726, 19.071], [6.14, 2.677, 23.649], [3.333, 9.686, 23.6], [3.907, 4.699, 14.313], [1.565, 3.323, 19.58], [8.5, 4.664, 19.522], [0.789, 9.959, 17.39], [0.358, 2.768, 18.167], [7.448, 6.561, 18.9], [4.835, 7.946, 18.2], [8.506, 0.803, 19.542], [3.288, 4.432, 21.636], [3.338, 6.184, 23.59], [3.335, 2.687, 23.598], [9.955, 6.178, 22.123], [9.711, 6.201, 19.988], [9.808, 9.704, 20.093], [4.605, 6.096, 20.023], [9.951, 9.681, 22.127], [7.286, 0.924, 23.226], [4.529, 9.648, 20.043], [6.144, 6.178, 23.646], [4.705, 6.181, 22.118], [6.793, 4.246, 18.431], [0.567, 4.429, 21.838], [2.226, 6.293, 19.032], [6.458, 9.374, 16.74], [2.042, 4.432, 23.224], [4.7, 9.681, 22.125], [6.14, 9.677, 23.653], [3.288, 0.938, 21.643], [3.786, 7.02, 15.613], [7.928, 3.017, 11.032], [5.987, 6.452, 13.715], [6.188, 5.576, 16.241], [7.749, 10.1, 15.657], [1.178, 0.671, 12.231], [3.897, 7.693, 12.595], [9.178, 4.65, 14.97], [1.367, 3.475, 16.62], [6.53, 8.35, 12.143], [0.7, 2.135, 12.987], [3.073, 3.935, 13.068], [4.465, 2.188, 15.871], [7.908, 8.569, 14.517], [5.882, 2.102, 14.689], [9.609, 2.295, 13.695], [4.975, 5.855, 14.964], [5.726, 9.562, 18.41], [1.187, 0.516, 15.713], [1.939, 6.865, 15.393], [7.158, 3.396, 14.3]]}, "run_times": ["melt and quench of 2 cells with the learned potential PET-MAD, 64 runs (165 atoms): 1,908 to 4,987 s each on 4 vCPUs (AMD EPYC, Intel Xeon).", "r²SCAN relaxation, 128 runs (165 atoms): 108 to 736 s each on 16 vCPUs (AMD EPYC, Intel Xeon).", "HSE06 single point, 4 runs (165 atoms): 373 to 729 s each on 16 vCPUs (AMD EPYC, Intel Xeon)."]}